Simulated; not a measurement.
{"formula": "Li4Y3SbS8", "space_group": "R-3m", "property": "Mössbauer parameters", "of": {"nucleus": "121Sb"}, "method": {"name": "r²SCAN", "program": "dft", "known_error": "In our tests its isomer shifts missed 16 measured ones by 0.5 mm/s on average, and its quadrupole couplings missed 83 measured ones of various elements, three of them Sb's, by 10% in the median."}, "notes": ["The parameters are for atoms at rest. Velocities are for the γ ray of 37.13 keV. The coupling is eQVzz, for the ground level's tabulated quadrupole moment Q of −543 mb (Stone, IAEA, INDC(NDS)-0833, 2021).", "The isomer shift is against InSb, from the density at the nucleus by a straight line that is fitted to the measured shifts of 16 sites. In our tests that line put InSb itself at +0.47 mm/s, and not at zero. How well it ranks similar crystals hasn't been tested.", "Spin–orbit coupling is left out, which can move the gradients at and beside Sb. In our tests it moved some heavy elements' by next to nothing, and Bi's in Bi₂Se₃ by over half.", "The remaining notes are on the crystal's structure and ground state.", "The gap in r²SCAN is typically 20 to 30% too narrow, by our tests."], "structure": {"cell": {"a": 7.823, "c": 18.525}, "sites": [["Li", "3a", 0, 0, 0], ["Li", "9e", 0.5, 0, 0], ["Y", "9d", 0.5, 0, 0.5], ["Sb", "3b", 0, 0, 0.5], ["S", "6c", 0, 0, 0.2498], ["S", "18h", 0.1666, 0.8334, 0.0832]], "relaxed_in": "r²SCAN", "starting_structure": "a calculated one from the Alexandria database"}, "values": {"sites": {"Sb": {"isomer_shift_mm_per_s": -9.04, "quadrupole_coupling_mm_per_s": 0.49, "Vzz_1e21_V_per_m2": -1.13, "asymmetry": 0, "Vzz_axis": "along c"}}}, "ground_state": {"method": "r²SCAN", "program": "dft", "energy_above_hull_meV_per_atom": 14, "magnetic_order": "none"}, "notes_on_the_results": {"notes": ["By Löwdin's projections, Sb's valence shell holds 1.94 s and 2.19 p electrons, of which the p orbital along the axis of Vzz holds 0.74 electrons, and the two across it 0.73 each on average. These counts move charge from anions to cations, so they compare only between sites with like neighbours, and to about 0.03 electron. In our tests an imbalance of under 0.2 electron followed the gradient poorly. In a few test crystals an s electron was worth about −19 mm/s of shift, and a p electron +1."]}, "run_times": {"this_property": ["r²SCAN single point with electric field gradients (16 atoms, 5×5×5 k-mesh): 30 s on 4 vCPUs (Intel Xeon).", "r²SCAN single point (16 atoms, 5×5×5 k-mesh): 24 s on 4 vCPUs (Intel Xeon).", "Together these used 3.6 vCPU-minutes."]}}